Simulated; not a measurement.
{"formula": "PtAuIn", "space_group": "Pmc2_1", "property": "band gap", "method": {"name": "HSE06, without phonons or spin–orbit coupling", "program": "dft", "known_error": "In our tests HSE06 closed several narrow gaps, of up to 0.3 eV, and an optical one of 0.75 eV. A zero can also be false where the real crystal has a lower symmetry."}, "structure": {"cell": {"a": 5.788, "b": 4.652, "c": 9.324}, "sites": [["Pt", "4c", 0.25, 0.0085, 0], ["Au", "2a", 0, 0.0517, 0.2501], ["Au", "2b", 0.5, 0.4927, 0.5333], ["In", "2a", 0, 0.4926, 0.4962], ["In", "2b", 0.5, 0.0052, 0.7512]], "relaxed_in": "r²SCAN", "starting_structure": "a calculated one from the Alexandria database"}, "values": {"band_gap_eV": 0.0, "band_gap_with_spin_orbit_eV": null}, "ground_state": {"method": "r²SCAN", "program": "dft", "energy_above_hull_meV_per_atom": 62, "band_gap_eV": 0.0, "band_gap_with_spin_orbit_eV": 0.0, "magnetic_order": "none"}, "notes_on_the_results": {"notes": ["HSE06 with spin–orbit coupling wasn't run, since so plain a metal would have no gap with it either."]}, "run_times": {"this_property": ["HSE06 single point with band energies (12 atoms, 64 k-points, bands at 3 k-points): 45 s on 16 vCPUs (AMD EPYC)."]}}